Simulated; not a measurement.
{"formula": "AgTe3I", "space_group": "Pmna", "property": "orbital make-up of the electronic states", "method": {"name": "r²SCAN+rVV10, with Löwdin's projections of the states", "program": "our DFT code", "known_error": "In our tests on 61 crystals, our DFT code and VASP agreed within 0.05 eV on a centre and 1 point on a share nine times in ten, but another choice of orbitals often changes a share by 10 to 60% of itself, and typically moves a centre by 0.1 eV, or by 0.3 for an early metal's d and 0.7 for a metal's p."}, "notes": ["Our DFT code projects the states on free atoms' orbitals, made orthogonal by Löwdin's method, and our own script averages over energy, so counts and shares are approximate.", "A shell's centre is the mean energy of the middle 80% of its filled states, over all its element's atoms, and its marks are the means around their 10% and 90% points. Its count includes its share of the bonds, so a formally empty shell has one too.", "Energies are from the valence-band top, and states are counted down to −12 eV, or −17 for Te 5s, Te 5p and I 5p. A shell may have gaps between its marks, so its centre is a mean and needn't be a level. Weight in a distant band can pull a mark far out, and the centre too.", "The shares of the highest filled and the lowest empty state are means over any states that are degenerate with them. Those within 0.3 eV can differ, since a flatter band nearby can outweigh that state.", "The rest of the states lies in shells that aren't named, such as most elements' outer s, or in no orbital, as between the atoms. Most metals' empty p shells aren't projected on, so their neighbours' counts and shares take in part of that weight.", "These states are calculated without spin–orbit coupling, which would split I 5p and Te 5p.", "The remaining notes are on the crystal's structure and ground state.", "r²SCAN+rVV10 puts Cu's and Ag's filled d levels too high, so such a compound's gap is typically 0.6 to 1.1 eV too narrow, and can close."], "values": {"filled_shells": {"Ag 4d": {"electrons_per_atom": 9.9, "centre_eV": -3.6, "lower_mark_eV": -4.4, "upper_mark_eV": -2.0}, "Te 5s": {"electrons_per_atom": 1.9, "centre_eV": -11.16, "lower_mark_eV": -13.3, "upper_mark_eV": -6.5}, "Te 5p": {"electrons_per_atom": 4.0, "centre_eV": -2.83, "lower_mark_eV": null, "upper_mark_eV": -0.6}, "I 5p": {"electrons_per_atom": 5.5, "centre_eV": -2.23, "lower_mark_eV": -4.4, "upper_mark_eV": -0.9}}, "shares_within_0.3_eV_of_the_valence_band_top_percent": {"Te 5p": 81, "I 5p": 10, "Ag 4d": 5, "Te 5s": 2, "the rest": 3}, "shares_within_0.3_eV_of_the_conduction_band_bottom_percent": {"Te 5p": 79, "Te 5s": 6, "I 5p": 3, "Ag 4d": 1, "the rest": 11}, "shares_of_the_highest_filled_state_percent": {"Te 5p": 66, "I 5p": 20, "Ag 4d": 10, "Te 5s": 2, "the rest": 2}, "shares_of_the_lowest_empty_state_percent": {"Te 5p": 72, "Te 5s": 4, "I 5p": 2, "Ag 4d": 1, "the rest": 21}}, "structure": {"cell": {"a": 16.315, "b": 4.724, "c": 8.851}, "sites": [["Ag", "4g", 0.25, 0.2977, 0.25], ["Te", "4h", 0, 0.3675, 0.2168], ["Te", "8i", 0.1257, 0.3563, 0.6378], ["I", "4e", 0.1746, 0, 0]], "relaxed_in": "r²SCAN+rVV10", "starting_structure": "a calculated one from the Materials Project"}, "ground_state": {"method": "r²SCAN+rVV10", "program": "our DFT code", "energy_above_hull_meV_per_atom": 2, "magnetic_order": "none"}, "notes_on_the_results": {"notes": ["Part of Te 5p lies far down, among the s bands, which pull its lower mark down to −6.0 eV, so that isn't given as a value."]}, "run_times": {"this_property": ["Our DFT code, r²SCAN+rVV10 single point with density of states (20 atoms, 54 k-points, 336-point k-mesh for the density of states): 63 s on 16 vCPUs (AMD EPYC)."]}}